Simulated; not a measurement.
{"formula": "Tm2Ti2O7", "space_group": "Fd-3m", "property": "electric field gradients and quadrupole couplings", "method": {"name": "r²SCAN", "program": "our DFT code", "known_error": "In our tests on 74 crystals, 83 quadrupole couplings of various elements lay typically 10% from the measured ones, and within 25% four times in five, though small ones can be far off."}, "notes": ["The gradients are for atoms at rest. Vzz is the tensor's principal value of largest size. A coupling is the size of eQVzz/h, for the isotope's tabulated quadrupole moment Q (Stone, IAEA, INDC(NDS)-0833, 2021). A site's number counts its element's sites in the structure's order.", "Any hyperfine field from the 4f moments of Tm is left out.", "The remaining notes are on the crystal's structure and ground state.", "A real form can lie above another if it is made at high pressure or temperature. DFT can also misrank two forms, as r²SCAN puts rutile above anatase, and hcp Co above bcc.", "Tm is calculated as trivalent, with its 4f electrons held in the core, so their moment and levels are left out. Its PAW file is pslibrary's, regenerated with an added f projector that was set by agreement with VASP.", "Tm's empty 4f level may really lie below the conduction band, and narrow the gap.", "The gap in r²SCAN is usually too narrow, unless a real 4f level lies inside it."], "values": {"sites": {"Tm": {"Vzz_1e21_V_per_m2": null}, "Ti": {"Vzz_1e21_V_per_m2": 5.17, "asymmetry": 0.0, "Vzz_axis": "along ⟨111⟩", "isotope": "49Ti", "quadrupole_coupling_size_MHz": 30.9, "highest_NQR_line_MHz": 6.61}, "O1": {"Vzz_1e21_V_per_m2": 0.0}, "O2": {"Vzz_1e21_V_per_m2": 1.38, "asymmetry": 0.63, "isotope": "17O", "quadrupole_coupling_size_MHz": 0.852, "highest_NQR_line_MHz": 0.24}}}, "structure": {"origin_choice": 2, "cell": {"a": 9.996}, "sites": [["Tm", "16c", 0, 0, 0], ["Ti", "16d", 0.5, 0.5, 0.5], ["O", "8a", 0.125, 0.125, 0.125], ["O", "48f", 0.4176, 0.125, 0.125]], "relaxed_in": "r²SCAN", "starting_structure": "a calculated one from the Materials Project"}, "ground_state": {"method": "r²SCAN", "program": "our DFT code", "energy_above_hull_meV_per_atom": 16, "magnetic_order_without_4f_moments": "none"}, "notes_on_the_results": {"notes": ["In 10²¹ V/m², Vzz comes out as −29.7 (asymmetry 0.00) at Tm. That isn't given as a value, since the 4f electrons are frozen as a round shell, which leaves out their own gradient.", "Among the atoms of Ti, Vzz lies along 4 different directions.", "The remaining notes are on the crystal's structure and ground state.", "The crystal lies 16 meV per atom above another structure of this formula, one from the Materials Project in space group P2_1."]}, "run_times": {"this_property": ["Our DFT code, r²SCAN single point with electric field gradients (22 atoms, 6×6×6 k-mesh): 18 s on 4 vCPUs (AMD EPYC)."]}}